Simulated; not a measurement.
{"formula": "BeO", "space_group": "F-43m", "property": "large polarons", "method": {"name": "r²SCAN, by Fröhlich's model and Feynman's solution of it, from the band masses, the Born charges and the vibrations at Γ", "program": "dft", "known_error": "In our tests on six simple semiconductors and halides, the electrons' coupling lay within 20% of the value that follows from measurements in five (listed by Devreese, arXiv:cond-mat/0004497) and was half of it in CuCl (whose measured phonon we took from memory), and holes, edges of d or f bands and compounds of Pb, Bi or Po weren't tested."}, "notes": ["Masses are in electron masses, at the polar phonons' energy from each band edge, and α is the Fröhlich coupling. The model leaves out short-range forces, which can trap a carrier whatever its α.", "The remaining notes are on the crystal's structure and ground state.", "The gap in r²SCAN is typically 20 to 30% too narrow, by our tests."], "caution": "The crystal's structure or ground state is in some doubt; see the notes after the results.", "values": {"electron_frohlich_coupling": 1.34, "electron_polaron_binding_meV": 187, "electron_polaron_mass_m_e": 0.61, "hole_frohlich_coupling": 2.49, "hole_polaron_binding_meV": 353, "hole_polaron_mass_m_e": 2.9, "mean_longitudinal_polar_phonon_meV": 137}, "structure": {"cell": {"a": 3.796}, "sites": [["Be", "4a", 0, 0, 0], ["O", "4c", 0.25, 0.25, 0.25]], "relaxed_in": "r²SCAN", "starting_structure": "a calculated one from the Alexandria database"}, "ground_state": {"method": "r²SCAN", "program": "dft", "energy_above_hull_meV_per_atom": 7, "magnetic_order": "none"}, "notes_on_the_results": {"notes": ["ε∞ is 2.96 and ε₀ is 6.86, and 1/ε∞ − 1/ε₀, as a mean over directions, is 0.193. The longitudinal polar modes that screen most lie at about 137 meV.", "Electrons, at X: the conductivity mass is 0.48, and α uses ⟨√m⟩² = 0.49. Summed over the polar modes, α is 1.34, and with a mean phonon of 137 meV the length √(ħ/2mω) is 7.6 Å. The polaron is bound by 187 meV, and its mass is 0.61.", "Holes, at Γ: the conductivity mass is 1.6, and α uses ⟨√m⟩² = 1.7, over 3 bands. Summed over the polar modes, α is 2.49, and with a mean phonon of 137 meV the length √(ħ/2mω) is 4.1 Å. That is only a few atomic spacings, so the model's values are rough, and the carrier may well trap itself and hop. The polaron is bound by 353 meV, and its mass is 2.9. With the band's anisotropy, the coupling is taken to add to the polaron's mass as α = 2.77 would in a round band. The bands' mixing, which is left out, would make the polaron heavier. By direction and band, the masses run from about 0.39 to 7.4 or more, so one mass stands for them only roughly.", "The remaining notes are on the crystal's structure and ground state.", "The crystal lies 7 meV per atom above another structure of this formula, a measured one (COD 9008861) in space group P6_3mc."]}, "run_times": {"this_property": ["r²SCAN DFPT Γ-point phonons, permittivity and Born charges with their ground state (2 atoms, 9×9×9 k-mesh, further k-points of its own for the field's response): 6 s on 4 vCPUs (AMD EPYC).", "r²SCAN single point with band energies, 2 runs (2 atoms, 9×9×9 k-mesh): 4 s (bands at 56 k-points) and 5 s (bands at 49 k-points) on 4 vCPUs (AMD EPYC).", "Together these used 60 vCPU-seconds."]}}